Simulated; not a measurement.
{"formula": "ZrNiRuGa", "space_group": "F-43m", "property": "Bader charges", "method": {"name": "r²SCAN, with Bader's analysis of the density", "program": "our DFT code", "known_error": "In our tests on over 100 crystals, our DFT code's and VASP's mean charges of an element differed by 0.01 e in the median, and by about 0.3 e at most, in perchlorates, where our DFT code's match a calculation with all the electrons."}, "notes": ["A Bader charge is not an oxidation state: in a salt it's usually smaller, and in an alloy it also counts how the atoms share the space.", "Our own script averages the atoms' charges, and gives any maximum of the density on a bond between two like atoms of a non-metal or metalloid to those atoms.", "Electrons between the atoms, as in an electride, count as an atom's unless the density has a maximum there."], "caution": "The crystal's structure or ground state is in some doubt; see the notes after the results.", "structure": {"cell": {"a": 6.188}, "sites": [["Zr", "4a", 0, 0, 0], ["Ni", "4c", 0.25, 0.25, 0.25], ["Ru", "4d", 0.75, 0.75, 0.75], ["Ga", "4b", 0.5, 0.5, 0.5]], "relaxed_in": "r²SCAN", "starting_structure": "a calculated one from the Open Quantum Materials Database"}, "values": {"mean_charges_e": {"Zr": 1.55, "Ni": -0.51, "Ru": -1.15, "Ga": 0.1}, "mean_basin_volumes_Å3": {"Zr": 12.5, "Ni": 13.9, "Ru": 19.1, "Ga": 13.7}}, "ground_state": {"method": "r²SCAN", "program": "our DFT code", "energy_above_hull_meV_per_atom": 78, "magnetic_order": "ferromagnetic"}, "notes_on_the_results": {"notes": ["The remaining notes are on the crystal's structure and ground state.", "DFT often gives a metal weak moments that the real one lacks, so this one's may not be real."]}, "run_times": {"this_property": ["Our DFT code, r²SCAN single point with Bader charges (4 atoms, 16×16×16 k-mesh, spin-polarised): 76 s on 4 vCPUs (Intel Xeon)."]}}